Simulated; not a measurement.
{"formula": "Y3Sc2In3", "space_group": "Immm", "property": "Bader charges", "method": {"name": "r²SCAN, with Bader's analysis of the density", "program": "our DFT code", "known_error": "In our tests on over 100 crystals, our DFT code's and VASP's mean charges of an element differed by 0.01 e in the median, and by about 0.3 e at most, in perchlorates, where our DFT code's match a calculation with all the electrons."}, "notes": ["Sites are numbered by element in the order of the structure's list, and are given only where an element's atoms differ by 0.05 e or more.", "A Bader charge is not an oxidation state: in a salt it's usually smaller, and in an alloy it also counts how the atoms share the space.", "Our own script averages the atoms' charges, and gives any maximum of the density on a bond between two like atoms of a non-metal or metalloid to those atoms.", "Electrons between the atoms, as in an electride, count as an atom's unless the density has a maximum there."], "caution": "Some of these results are doubtful; see the notes after them.", "values": {"mean_charges_e": {"Y": 1.34, "Sc": null, "In": -1.71}, "charges_of_unlike_sites_e": {"Y1": 1.43, "Y2": 1.3, "In1": -1.54, "In2": -1.79}, "mean_basin_volumes_Å3": {"Y": 19.2, "Sc": 17.9, "In": 36.7}, "electrons_outside_the_atoms_per_formula_unit": null}, "structure": {"cell": {"a": 3.74, "b": 5.21, "c": 21.525}, "sites": [["Y", "2a", 0, 0, 0], ["Y", "4j", 0.5, 0, 0.375], ["Sc", "4i", 0, 0, 0.2397], ["In", "2c", 0.5, 0.5, 0], ["In", "4j", 0.5, 0, 0.1305]], "relaxed_in": "r²SCAN", "starting_structure": "a calculated one from the Alexandria database"}, "ground_state": {"method": "r²SCAN", "program": "our DFT code", "energy_above_hull_meV_per_atom": 79, "magnetic_order": "none"}, "notes_on_the_results": {"notes": ["The density has maxima away from the nuclei, whose 0.71 electrons per formula unit belong to no atom.", "Some are so faint that a small change of the density could remove them. Sc has +0.91 e with them and about +0.67 without, so its charge is not settled.", "The basins leave out 3% of the cell, where the density is under 0.001 electrons per bohr³ or belongs to no atom."]}, "run_times": {"this_property": ["Our DFT code, r²SCAN single point with Bader charges (8 atoms, 480 k-points): 33 s on 4 vCPUs (AMD EPYC)."]}}